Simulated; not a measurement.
{"material": "amorphous Si₅₄P₂₉Ba₁₇ oxide", "nominal_atomic_percent": {"Ba": 5.71, "O": 66.39, "P": 9.75, "Si": 18.15}, "how_its_cells_were_made": "The learned potential PET-MAD-S 1.6 cooled 6 melts of about 102 atoms (starting temperature 3800 to 4400 K) at 83 to 96 K/ps, with its pressure corrected to DFT's, to 45% of their starting temperature, and then to 300 K in a few ps. VASP, in r²SCAN+rVV10 without spin, then relaxed each glass's atoms and volume at 0 K. Springs kept the hot anions from pairing. So fast a quench leaves more disorder than a real glass has, and the composition may really crystallise or unmix.", "cell": "Number 6 of 6. One cell's values scatter about the glass's.", "atoms_in_the_cell": {"Ba": 6, "O": 69, "P": 10, "Si": 19}, "structure": {"method": "A learned potential's quench, last relaxed in r²SCAN+rVV10 by our DFT code.", "cubic_cell_side_angstrom": 11.678, "positions_angstrom": {"Ba": [[10.73, 5.56, 8.41], [5.91, 9.81, 5.67], [6.64, 2.25, 7.75], [8.79, 2.91, 11.43], [4.61, 4.74, 5.21], [4.13, 7.68, 8.98]], "O": [[10.2, 10.36, 5.97], [0.89, 4.22, 1.46], [9.62, 3.3, 7.71], [8.34, 5.38, 1.42], [8.56, 8.07, 9.22], [4.77, 2.09, 2.48], [3.94, 3.74, 0.81], [8.35, 3.73, 3.48], [8.01, 7.85, 0.37], [1.63, 6.83, 5.66], [1.36, 4.76, 7.12], [4.06, 2.43, 10.4], [4.44, 9.53, 10.81], [6.67, 6.4, 8.99], [1.63, 9.7, 10.8], [8.03, 1.19, 9.7], [8.28, 10.2, 1.56], [9.65, 10.36, 8.54], [6.92, 0.32, 0.28], [10.13, 0.89, 7.27], [5.35, 4.5, 2.72], [11.26, 9.89, 3.6], [0.83, 11.27, 1.03], [7.77, 11.33, 6.81], [9.01, 2.23, 5.5], [1.16, 9.92, 5.71], [6.47, 0.02, 2.91], [4.34, 2.35, 6.46], [10.37, 0.86, 0.48], [10.08, 8.3, 1.87], [10.46, 5.03, 2.8], [7.07, 4.08, 5.89], [4.21, 4.99, 10.2], [0.06, 2.75, 3.48], [8.66, 5.44, 10.24], [3.12, 9.85, 1.3], [2.11, 3.91, 10.85], [6.4, 3.08, 0.84], [4.17, 0.12, 0.25], [0.28, 0.15, 10.31], [4.41, 0.55, 4.54], [6.7, 3.96, 9.71], [8.52, 6.62, 7.23], [6.42, 6.98, 2.21], [1.52, 7.03, 8.23], [6.45, 5.89, 11.37], [5.52, 0.4, 9.7], [10.9, 5.94, 5.57], [5.58, 9.97, 1.31], [0.89, 8.69, 1.58], [8.27, 6.4, 3.8], [11.15, 3.85, 10.84], [9.73, 9.49, 11.1], [1.08, 5.13, 3.96], [7.38, 8.76, 3.74], [5.91, 6.96, 4.68], [1.32, 10.39, 8.24], [1.01, 1.89, 0.28], [7.43, 10.27, 10.07], [6.61, 8.37, 7.63], [2.83, 0.21, 9.71], [2.74, 0.16, 6.56], [3.54, 9.37, 7.01], [6.63, 2.02, 4.43], [0.08, 0.44, 4.71], [0.19, 7.38, 3.7], [3.54, 6.09, 7.07], [2.18, 2.09, 4.91], [11.43, 2.62, 6.07]], "P": [[0.43, 6.3, 4.82], [5.26, 3.42, 1.71], [3.65, 3.85, 10.94], [7.64, 7.4, 8.11], [6.96, 7.33, 3.68], [7.17, 5.33, 10.06], [4.36, 10.24, 0.42], [2.02, 6.09, 7.15], [10.03, 2.31, 6.69], [0.1, 0.65, 0.12]], "Si": [[8.86, 9.6, 9.7], [2.27, 10.3, 6.86], [9.05, 8.99, 0.82], [5.57, 1.19, 3.58], [1.58, 9.84, 0.73], [7.05, 0.15, 10.33], [11.41, 8.57, 2.73], [7.3, 6.52, 0.93], [4.14, 0.81, 10.41], [0.57, 1.96, 4.8], [9.3, 11.12, 7.12], [1.52, 10.93, 9.7], [6.89, 10.99, 1.53], [8.86, 5.16, 2.94], [7.75, 3.13, 4.85], [11.51, 10.56, 5.06], [0.74, 3.53, 11.67], [0.18, 4.25, 2.9], [3.43, 1.32, 5.69]]}}, "density": {"method": "The volume that VASP's r²SCAN+rVV10 gave after the learned potential's quench.", "known_error": "It was 4% from the measured density (root mean square) in 45 oxide glasses and dense films.", "g_per_cm3": 2.89}, "thermal_conductivity": {"method": "Calculated by the harmonic theory of Allen and Feldman, in r²SCAN+rVV10 without spin, by our plane-wave PAW DFT code. That relaxed the cell's atoms again at its volume, to 0.003 eV/Å, and found its force constants by perturbation theory, at 500 eV and Γ. They were interpolated to 4×4×4 wavevectors, with the long-ranged forces of the Born charges. A mode's diffusivity sums its couplings to the others by the heat flux, and we gave that sum's delta function a Gaussian's standard deviation of 1.4 meV, which is four spacings of the lower half of the modes. The modes have Bose–Einstein statistics, and the structure is frozen at every temperature. Anharmonicity, the long free paths of sound waves, any electrons' heat and a film's interfaces are left out.", "known_error": "It usually reads low, and it failed its check on films. For about 55 bulk oxide glasses at room temperature, it gave a median 0.8 of the measured value, and 0.65 to 1.1 for eight in ten. About a quarter of those were measured as diffusivities, which we multiplied by our own heat capacities. For 19 oxide and nitride films the median was 0.8 too, but that range was 0.5 to 1.6, and it predicted the changes between one laboratory's films no better than assuming none. In–Zn and In–Ga–Zn oxides read 0.45 to 0.75, and no oxide of Hf or Zr could be checked. Other temperatures are nearly unchecked, and the cold values can be much lower still, as Si₃N₄'s was at 100 K.", "at_300_k_w_per_m_k": 0.549, "along_x_y_and_z_at_300_k_w_per_m_k": [0.567, 0.52, 0.56], "by_temperature_w_per_m_k": {"100 K": 0.299, "150 K": 0.392, "200 K": 0.459, "250 K": 0.51, "300 K": 0.549, "400 K": 0.605, "500 K": 0.642, "600 K": 0.666}}, "dielectric_response": {"method": "Perturbation theory in r²SCAN+rVV10 by our DFT code, on a shifted 2×2×2 mesh, with the ions' part from the harmonic modes at Γ. One soft mode can dominate that part in a cell.", "known_error": "These weren't themselves checked against measurements. In 356 oxide cells both constants were a median 2% above those of a method in VASP, whose static constant erred by about 25% against measured oxides. That one was 1.6 to 1.8 times too high for five of nine films with much La or Zr, and only 0.4 to 0.6 of the four highest measured constants, those of Nb₂O₅, SrTa₂O₆, LaLuO₃ and a bismuth borate.", "electronic_dielectric_constant": 2.33, "static_dielectric_constant": 5.29, "mean_born_charges_e": {"Ba": 2.61, "O": -1.61, "P": 3.36, "Si": 3.24}}, "run_times": ["r²SCAN+rVV10 relaxation, perturbation theory with a field and Allen–Feldman sums in our DFT code (104 atoms): 472 s on 16 vCPUs (AMD EPYC)."]}